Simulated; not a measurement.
{"formula": "W3MoSe8", "space_group": "P-6m2", "property": "surface energy and band edges", "of": {"face": "(0 0 0 1)", "terminations": ["Se, with W at 1.67 Å, Se at 3.33 Å, Se at 6.57 Å and Mo at 8.23 Å beneath it as cut", "Se, with W at 1.66 Å, Se at 3.33 Å, Se at 6.57 Å, W at 8.24 Å, Se at 9.90 Å, Se at 13.14 Å and Mo at 14.80 Å beneath it as cut"]}, "method": {"name": "r²SCAN+rVV10 on a slab, with HSE06 for the band edges that are marked so", "program": "dft", "known_error": "In our tests on ten faces, ionisation energies were on average 0.4 eV off in HSE06 and 0.8 in r²SCAN, and up to 1.1 and 1.7 too low (MgO), and seven faces' affinities 0.3 and 0.4 eV off on average, and up to 0.9 and 1.2; the surface energy is untested."}, "notes": ["Layers, chains or molecules can stay where they began, with forces under the limit, so the outer atoms' moves are unsure.", "The cut breaks no bond between nearest neighbours.", "The slab's two sides differ, so its energy and stress are their means, and any pair of numbers is in the order of the terminations.", "The slab is bare and stoichiometric. A learned potential (PET-OMat) chose its cut, and r²SCAN+rVV10 relaxed it from the crystal's own positions, with its middle held. A reconstruction may have been missed.", "The values leave out spin–orbit coupling."], "caution": "The crystal's structure or ground state is in some doubt; see the notes after the results.", "values": {"mean_surface_energy_J_per_m2": 0.2, "cleavage_energy_meV_per_A2": 24.7, "ionisation_energy_eV": [5.06, 5.05], "electron_affinity_eV": [4.01, 4.01], "ionisation_energy_hse06_eV": [5.21, 5.21], "electron_affinity_hse06_eV": [3.78, 3.78], "mean_tensile_surface_stress_averaged_over_directions_N_per_m": 0.0, "outer_atoms_move_out_from_slab_middle_A": [{"Se": 0.0}, {"Se": 0.0}]}, "structure": {"cell": {"a": 3.301, "c": 26.271}, "sites": [["W", "1a", 0, 0, 0], ["W", "2h", "1/3", "2/3", 0.2502], ["Mo", "1b", 0, 0, 0.5], ["Se", "2g", 0, 0, 0.1869], ["Se", "2g", 0, 0, 0.3136], ["Se", "2h", "1/3", "2/3", 0.0634], ["Se", "2h", "1/3", "2/3", 0.4369]], "relaxed_in": "r²SCAN+rVV10", "starting_structure": "an ordered model of a disordered alloy, made by putting other elements into a structure from the Materials Project or the Crystallography Open Database and relaxing it with the learned potential PET-OMat", "slab": {"atoms": 24, "thickness_A": 52.5, "surface_cell": {"a": 3.3, "b": 3.3, "gamma": 120.0}}}, "ground_state": {"method": "r²SCAN+rVV10", "program": "dft", "energy_above_hull_meV_per_atom": 1, "magnetic_order": "none"}, "notes_on_the_results": {"notes": ["Another cut of this face gives 0.2 J/m², as the mean of its two sides.", "The remaining notes are on the crystal's structure and ground state.", "At its size, the gap in r²SCAN+rVV10 is typically 20 to 40% too narrow, by our tests, and can be under half the real one."]}, "run_times": {"this_property": ["The learned potential PET-OMat, first guess at the structure, which DFT may not use (12 atoms): 10 s on 4 vCPUs (AMD EPYC).", "The learned potential PET-OMat, screening and relaxations of candidate slabs, 2 runs: 2.5 min (at most 176 atoms, 1 face) and 3.5 min (at most 128 atoms, 14 faces) on 16 vCPUs.", "r²SCAN+rVV10 single point, 9 runs: from 8 s (12 atoms, 16 k-points, cell with vacuum) to 39 s (24 atoms, 49 k-points, cell with vacuum) on 4 vCPUs (AMD EPYC), summing to 3.3 min.", "r²SCAN+rVV10 relaxation in a fixed cell, 2 runs (12 atoms, 25 k-points, cell with vacuum): 14 s (4 steps) and 15 s (3 steps) on 4 vCPUs (AMD EPYC).", "r²SCAN+rVV10 relaxation in a fixed cell, 2 runs (24 atoms, 25 k-points, cell with vacuum, 2 steps): 11 to 12 s each on 16 vCPUs (AMD EPYC).", "r²SCAN+rVV10 single point with band energies, 2 runs (24 atoms, 49 k-points, bands at 19 k-points, cell with vacuum): 26 s each on 16 vCPUs (AMD EPYC).", "r²SCAN+rVV10 single point with band energies, 2 runs (12 atoms, bands at 1 k-point): 11 s (49 k-points) and 12 s (64 k-points) on 4 vCPUs (AMD EPYC).", "HSE06 single point with band energies (12 atoms, 64 k-points, bands at 3 k-points): 41 s on 16 vCPUs (AMD EPYC).", "HSE06 single point, 2 runs (12 atoms, 16 k-points, cell with vacuum): 22 to 30 s each on 16 vCPUs (AMD EPYC).", "Together these used 2.6 vCPU-hours.", "These runs were for 2 cuts of its faces together."]}}